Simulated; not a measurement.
{"step": "SiH3N(CH3)2* → N(CH3)2* + SiH3*", "covered_by": "I*, 8 in the cell, or 5.9 a nm²", "face": "C54-TiSi₂(111)", "about": "Part of a network of reactions for the thermal atomic layer deposition of TiSi2 on itself. The slab was cut from the crystal at rev-vdW-DF2's lattice (a = 4.805, b = 8.267, c = 8.541 Å), and is 6.9 Å thick, with its lowest 42% of atoms held and Si outermost. In rev-vdW-DF2 it had the lowest surface energy of 26 endings of 9 low-index faces that aren't polar, each in its smallest cell, at chemical potentials midway between those of the film's equilibria with its two neighbouring solids. In rev-vdW-DF2's tests of this slab with Cl, CO and an adatom, a finer k-mesh than the energies' moved an energy of adsorption by up to 0.01 eV (1.1%), a wider cell (where the site was the same) by 0.006 eV (0.5%), and more held layers by 0.04 eV (3.5%), where the percentages are of those energies' mean size. The film is taken to be this form of the crystal, though it may grow in another, or be amorphous.", "method": "Plane-wave PAW DFT in our DFT code. rev-vdW-DF2 made the structures and vibrations, from starts that learned potentials proposed, and r²SCAN+rVV10, optB88-vdW and RPBE are single points on those structures. optB88-vdW is close kin to rev-vdW-DF2, so their agreement shows little. RPBE has no dispersion, so it binds large fragments too weakly, to the slab and to each other. A star marks what is adsorbed. Energies are electronic, with no zero-point energy unless they say so. PET-MAD ran with D3 dispersion. The slab is Ti24Si48, with its lowest 30 atoms held, in a cell of 1.36 nm² by 25 Å, with a dipole correction. Its k-mesh is 2×2 shifted for structures and 3×3 for energies, which are extrapolated from a Gaussian smearing of 0.2 eV. Each energy had a search for lower electronic states. rev-vdW-DF2's also tested for a magnet, and the other methods have spin only where it found one. In a bond or a structure the slab's atoms are marked (s) and the layer's (l), and z is from the slab's highest atom under the layer alone. Atoms count as bonded within 1.22 times the sum of their covalent radii plus 0.1 Å, and hollows of different stacking aren't told apart. Wavenumbers are with the slab held still, so by the reduced mass the stretch of a bond to one of its atoms is too low, by up to about half where that atom is much the lighter. The layer is held still too, so the stretch of a heavy atom's bond to one of its light atoms can be several times too low. The layer's copies are spectators, and whatever the equation names is added to them. Every structure has that same count, which stay whole on the slab but are arranged anew, and its energy is taken against the layer alone, as its own search arranged it, which needn't be the lowest way. What is added can squeeze the spectators into the rest of a small cell, which can cost more than on a wide face at this coverage. Only a metal atom that is added, bare or in a complex, may bond to spectators, and not if one of its ligands is their like. Any other bond to one counts as another species, and so as another step. Whether such a layer would form, or last at a process's temperature, isn't tested here. Each reactant and product is at its lowest found, in a cell of its own with the whole layer. But SiH3N(CH3)2* was sought by landing the free molecule, so a lower form may lie behind a barrier. A path may pass through such a form, and the values still count from the given one.", "the_layer_alone_in_rev-vdW-DF2": {"copies_by_their_bonds": {"I to 1 Si and 1 Ti": 6, "I to 1 Si": 2}}, "search": "The learned potential PET-MAD began 18 scans and 40 guesses with the bonds half made, tried tops in 64 further arrangements of the spectators, and refined the lowest. DFT tried 1 of its lowest paths, and a lower one may exist. Moves between sites, of the spectators too, are taken to be faster than the step.", "known_errors": ["Against 15 barriers of small molecules on Ru, Rh, Ir and NiAl, derived from measurements (three are those of functionals that match molecular beams, one of them RPBE), the mean absolute error was 0.41 eV (46% of the mean size) in rev-vdW-DF2, 0.50 (55%) in r²SCAN+rVV10, 0.35 (39%) in optB88-vdW and 0.16 (18%) in RPBE. On average rev-vdW-DF2 put the 7 from the gas 0.56 eV (77%) too low, the 5 splittings on the surface 0.29 eV (31%) too low and the 3 recombinations 0.28 eV (22%) too high. In rev-vdW-DF2, 29 differences between them of over 0.2 eV (0.87 on average) were 58% off, and 86% had the right sign. So rev-vdW-DF2 missed our pass mark (0.2 eV and 25%, with differences under 50% off and 85% right in sign). RPBE met it. Trends between faces are barely tested. No measured case had a halogen, a precursor or a large ligand, or was on Mo or a silicide.", "That check is of clean faces. Among spectators only two values were checked, water's binding among O on Ru and CO's barrier to burning among O on Rh (with 0.44 of a layer, against the measured 0.5), and the mean absolute error was 0.18 eV (20% of the mean size) in rev-vdW-DF2, 0.33 (37%) in r²SCAN+rVV10, 0.18 (21%) in optB88-vdW and 0.27 (30%) in RPBE. These are too few for a pass.", "A lower arrangement may exist. A fragment that is no step's reactant has seldom had such a start.", "Of 161 random states and tops on covered faces, a search twice as long from another seed found one lower by over 0.1 eV for 29 (18%), by 1.12 eV at most, and only a higher one for 25. It found one for 1 of the 2 that had none.", "In 14 random cases with no spin in the narrower cells, VASP's r²SCAN+rVV10 gave the saddles' heights over their two ends within 0.008 eV of this program's on average (1.0% of their mean size), and 0.04 eV at worst."], "outcome": "The top is a saddle that was converged on DFT's forces, with a negative curvature along its mode. DFT relaxations from its two sides gave the structures before and after it. Those could stop at 0.05 eV/Å, so either may be a shelf and no true minimum.", "top_above_the_reactants_eV": {"covered": {"rev-vdW-DF2": 0.53, "r²SCAN+rVV10": 0.59, "optB88-vdW": 0.8, "RPBE": 1.51, "range": "0.98 eV, 114% of their mean size (0.27 eV without RPBE)"}}, "top_above_the_free_molecule_eV": {"covered": {"rev-vdW-DF2": 0.05, "r²SCAN+rVV10": 0.13, "optB88-vdW": 0.18, "RPBE": 1.94, "range": "1.89 eV, 329% of their mean size (0.13 eV without RPBE)", "signs": "agree"}}, "rates": {"about": "By transition-state theory, at kT/h over the highest in free energy of the top and the two sides, with no tunnelling, diffusion or count of equivalent paths. Where two fragments meet, a constant is per site, and is to be multiplied by both coverages. The adsorbate's atoms vibrate harmonically on a rigid slab, with imaginary modes and those under 50 cm⁻¹ raised to that, which understates the entropy of what is loosely bound. They leave out the layer's own vibrations and the entropy of its arrangements. The products apart have no energy here, so no rise to them is counted.", "°C": [200, 300, 400], "forward": {"rev-vdW-DF2_zero_point_change_to_the_top_eV": 0.01, "rev-vdW-DF2_prefactor_over_the_top_at_300_°C_per_s": "6.6e+09", "log10_rate_constant_per_s": {"rev-vdW-DF2": [4.1, 5.0, 5.7], "r²SCAN+rVV10": [3.5, 4.6, 5.3], "optB88-vdW": [1.3, 2.7, 3.7], "RPBE": [-6.3, -3.5, -1.6], "range": [10.4, 8.5, 7.3], "range_without_RPBE": [2.8, 2.3, 2.0]}}, "from_the_gas": {"about": "Of an ideal gas that is trapped at every collision, and then either leaves or takes this step, on 15 sites a nm². It assumes a free way to where the path begins, which may be a ready hole in the layer, so the real chance may be orders of magnitude lower.", "collisions_per_site_and_s_at_10_Pa": [9300.0, 8500.0, 7800.0], "log10_chance_per_collision_if_the_way_in_is_free": {"rev-vdW-DF2": [-7.7, -7.5, -7.3], "r²SCAN+rVV10": [-8.6, -8.2, -7.9], "optB88-vdW": [-9.1, -8.6, -8.3], "RPBE": [-27.8, -24.1, -21.4], "range": [20.1, 16.6, 14.1], "range_without_RPBE": [1.4, 1.1, 1.0]}}}, "in_rev-vdW-DF2": {"apart": {"SiH3N(CH3)2*": "no bond to the slab", "SiH3*": "Si to 1 Si and 2 Ti; H to 1 Ti (×2)"}, "along_the_path": {"before": {"eV_against_the_top_on_the_structures_mesh": -0.19, "parting_N5–Si10_Å": 1.94, "bonded": "N to 1 Si; Si to 2 Si and 2 Ti; H to 1 Ti (×2)"}, "top": {"eV_against_the_top_on_the_structures_mesh": 0.0, "parting_N5–Si10_Å": 2.46, "bonded": "N to 1 Si; Si to 2 Si and 2 Ti; H to 1 Ti (×2)"}, "after": {"eV_against_the_top_on_the_structures_mesh": -0.29, "parting_N5–Si10_Å": 3.36, "bonded": "N to 1 Si; Si to 2 Si and 3 Ti; H to 1 Ti (×2)"}}, "at_the_top": {"bonds_to_the_slab_Å": {"N5–Si(s)": [1.81], "Si10–Si(s)": [2.52, 2.91], "Si10–Ti(s)": [2.57, 2.71], "H12–Ti(s)": [1.84], "H13–Ti(s)": [1.86]}, "own_bonds_Å": {"C1–N5": 1.47, "N5–C6": 1.46, "Si10–H11": 1.49, "Si10–H12": 1.69, "Si10–H13": 1.6}, "bader_charge_e": -0.94, "bader_charges_e": {"C1": 0.31, "N5": -1.41, "C6": 0.3, "Si10": 1.55}, "work_function_eV": {"the_layer_alone": 4.99, "with_it": 4.87}, "wavenumbers_cm-1": "153i 127 163 193 210 230 274 292 312 342 382 514 521 538 598 835 924 1023 1067 1093 1115 1123 1213 1285 1382 1406 1409 1413 1428 1432 1449 1517 2127 2905 2914 2955 2972 3024 3055", "to_the_nearest_spectators_Å": ["H9–I(l) 2.94", "H8–I(l) 2.95", "C1–I(l) 3.33"], "structure_Å": "C1 0.00 0.00 2.58; H2 0.52 -0.69 3.27; H3 0.71 0.73 2.19; H4 -0.77 0.54 3.15; N5 -0.64 -0.76 1.50; C6 -1.63 -1.65 2.10; H7 -1.16 -2.33 2.84; H8 -2.13 -2.26 1.34; H9 -2.40 -1.05 2.62; Si10 -2.04 0.89 0.31; H11 -2.03 1.29 1.75; H12 -3.40 -0.10 0.39; H13 -0.58 1.21 -0.25; Si(s) 0.23 -1.26 -0.01; Ti(s) -0.73 0.83 -2.07; Ti(s) -3.76 0.07 -1.41; Si(s) -1.75 -1.51 -1.32; Si(s) -3.02 3.21 0.08; I(l) -5.33 -1.12 2.45; I(l) -3.12 -4.84 2.38; I(l) 3.02 -0.79 1.42"}}, "notes": ["SiH3N(CH3)2* is bound differently on the clean face (N to 1 Si; Si to 1 Si and 1 Ti; H to 1 Ti), so the two faces' values are of unlike states.", "The clean face's top is no saddle.", "In RPBE the reactant lies above the free molecule at this structure, so barriers and rates from that state mean little there."], "doubts": ["The barrier to getting through the layer from the gas has no estimate here, and may be what limits this step.", "Some of these results are doubtful; see the notes after them."], "notes_on_the_results": {"doubts": ["In rev-vdW-DF2 1 of 6 starts of SiH3N(CH3)2* didn't stay as they were. The lowest of those became SiH2N(CH3)2* + H*, 0.65 eV above the given state, which may be short-lived.", "In rev-vdW-DF2 1 of 5 starts of SiH3N(CH3)2* on the clean face didn't stay as they were. The lowest of those became SiH2N(CH3)2* + H*, 0.27 eV above the given state, which may be short-lived.", "SiH3*, with the layer, moves an atom of the slab by about 1.38 Å, so it doesn't simply lie on the face as that was cut.", "The top, with the layer, moves an atom of the slab by about 1.12 Å, so it doesn't simply lie on the face as that was cut."]}, "run_times": ["a search for a fragment's layers with the learned potential PET-MAD (90 atoms): 1,979 s on 16 vCPUs (AMD EPYC).", "anneals by molecular dynamics, and relaxations with a learned potential, and not DFT (80 atoms): 102 s on one shared H100.", "relaxations with a learned potential, and not DFT (80 atoms): 1 s on one shared H100.", "rev-vdW-DF2 relaxation of a slab in our DFT code, 5 runs (80 atoms): 59 to 196 s each on 16 vCPUs (AMD EPYC, Intel Xeon).", "rev-vdW-DF2 single point on a slab in our DFT code, with a search for lower electronic states, 4 runs (80 to 93 atoms): 37 to 455 s each on 16 vCPUs (AMD EPYC, Intel Xeon).", "a search for a fragment's poses with the learned potential PET-MAD (85 atoms): 1,448 s on 16 vCPUs (AMD EPYC).", "a search for a step's saddles with the learned potential PET-MAD, 2 runs (85 to 93 atoms): 876 to 1,247 s each on 16 vCPUs (AMD EPYC).", "a search for a fragment's poses among spectators with the learned potential PET-MAD (93 atoms): 2,023 s on 16 vCPUs (Intel Xeon).", "rev-vdW-DF2 search for a saddle and its ends in our DFT code, with the learned potential PET-MAD choosing the steps (93 atoms): 345 s on 16 vCPUs (AMD EPYC).", "r²SCAN+rVV10 single point on a slab in our DFT code, with a search for lower electronic states, 2 runs (80 to 93 atoms): 123 to 197 s each on 16 vCPUs (AMD EPYC).", "optB88-vdW single point on a slab in our DFT code, with a search for lower electronic states, 2 runs (80 to 93 atoms): 41 to 45 s each on 16 vCPUs (AMD EPYC).", "RPBE single point on a slab in our DFT code, with a search for lower electronic states, 2 runs (80 to 93 atoms): 40 to 67 s each on 16 vCPUs (AMD EPYC, Intel Xeon).", "rev-vdW-DF2 force constants of an adsorbate by finite differences in our DFT code, 3 runs (93 atoms): 399 to 1,051 s each on 16 vCPUs (AMD EPYC, Intel Xeon)."]}